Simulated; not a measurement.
{"material": "amorphous Sn₇₅Zn₁₁Ge₉In₅ oxide", "family": "amorphous oxide semiconductors", "design": {"base": "Sn", "second": "Zn", "second_percent": 11, "third": "In", "third_percent": 5, "fourth": "Ge", "fourth_percent": 9}, "nominal_atomic_percent": {"Ge": 3.14, "In": 1.75, "O": 65.1, "Sn": 26.18, "Zn": 3.84}, "method": "One cell of this glass, which learned potentials quenched from the melt and DFT then relaxed. One cell's values scatter about the glass's. Springs kept the hot anions from pairing. So fast a quench leaves more disorder than a real glass has, and the composition may really crystallise or unmix. VASP then calculated the cells in r²SCAN+rVV10 at one k-point, without spin. A cell counts as relaxed if no force is over 0.15 eV/Å. A learned potential proposes how the ions follow a strain or a field, and directions in which it slides are pinned. That can leave one cell's modulus a fifth too high. The moduli are Voigt's averages, an upper bound. Neighbours are counted within 1.32 times the cation's usual distance to its three nearest anions, and their means are over the cations. The mean bond length averages each kind of bond's median. The formation energy is from the elements' crystals and molecules, whose runs had their own cutoff and k-meshes, with no correction. The electrons' responses are plain r²SCAN's. The spectrum is of independent electrons on a finer mesh, with the empty bands raised by HSE06's shift. Tauc's line is fitted where α is 30,000 to 200,000 per cm, and no gap is given where it ends well below the cells' lowest transitions. The index is at 633 nm, from ε∞ in a finite field, with that spectrum's dispersion.", "check_against_measurements": {"summary": "Against measurements on dense films and bulk glasses of oxides and oxynitrides, this method's mean error, and its root-mean-square error in a change, were: density 1% low and 5% (45 cases); Young's modulus 18% low and 21% (29 cases); index 1% high and 3% (34 cases); dielectric constant κ 3% low and 37% (76 cases); Tauc gap 13% low and 23% (31 cases, and 1 with no value). Over amorphous materials of all sorts, they were 1% high and 2% for 50 bond lengths, and 1% high and 13% for 53 coordination numbers. No formation energy or thermal conductivity was compared.", "properties": {"density": {"bar": "met", "least_change_taken_as_resolved": "12%"}, "Young's modulus": {"bar": "missed, with an error in a change of 21% (23% among films), against a bar of 11% and 64% for predicting no change", "least_change_taken_as_resolved": "26%"}, "refractive index": {"bar": "missed, with an error in a change of 4.1% among films, against a bar of 3.5% and 19% for predicting no change", "least_change_taken_as_resolved": "7%"}, "dielectric constant κ": {"bar": "missed, with an error in a change of 37% (45% among films), against a bar of 15% and 90% for predicting no change", "least_change_taken_as_resolved": "57%"}, "mean bond length": {"bar": "missed, with an error in a change of 2.7% among films, against a bar of 2% and 22% for predicting no change", "least_change_taken_as_resolved": "4%"}, "mean coordination number": {"bar": "missed, with an error in a change of 13% (15% among films), against a bar of 10% and 69% for predicting no change", "least_change_taken_as_resolved": "17%"}}}, "atoms_in_the_cell": {"Ge": 3, "In": 2, "O": 65, "Sn": 26, "Zn": 4}, "density_g_per_cm3": 6.548, "youngs_modulus_gpa": 127.078, "mean_coordination": 5.657, "mean_bond_length_angstrom": 2.056, "formation_energy_ev_per_atom": -1.752, "bulk_modulus_gpa": 112.765, "shear_modulus_gpa": 48.422, "failures": [], "structure_from_the_learned_potential": {"cubic_cell_side_angstrom": 10.717, "positions_angstrom": {"Ge": [[3.642, 10.196, 7.576], [4.726, 6.811, 3.174], [4.835, 6.636, 6.229]], "In": [[0.81, 8.822, 9.416], [2.032, 2.565, 8.37]], "O": [[4.012, 10.231, 5.824], [3.919, 5.32, 2.606], [9.403, 3.708, 10.105], [5.549, 6.139, 8.057], [5.572, 2.331, 0.996], [2.413, 10.11, 2.87], [3.699, 1.084, 8.316], [9.454, 4.943, 2.197], [1.395, 4.423, 2.421], [5.177, 10.139, 0.727], [5.013, 3.025, 9.19], [8.704, 0.295, 8.296], [4.901, 4.919, 5.707], [10.281, 9.11, 7.662], [5.547, 3.166, 3.635], [8.156, 7.597, 2.149], [9.009, 2.707, 7.597], [6.647, 2.809, 6.45], [6.766, 10.311, 6.832], [0.705, 5.891, 0.198], [8.113, 9.326, 10.64], [8.331, 5.388, 4.902], [0.636, 4.212, 7.864], [6.534, 8.757, 3.578], [4.867, 7.917, 1.812], [0.085, 6.114, 5.836], [3.774, 2.398, 5.603], [8.854, 5.631, 7.787], [0.994, 2.571, 10.175], [7.181, 0.692, 4.629], [3.012, 0.755, 0.496], [3.892, 5.972, 10.523], [8.857, 8.353, 5.191], [2.349, 7.636, 2.081], [3.333, 6.946, 7.254], [8.875, 1.441, 0.29], [10.7, 8.506, 0.783], [6.203, 7.699, 5.866], [2.904, 2.332, 3.063], [2.127, 4.892, 4.972], [0.971, 8.849, 5.225], [10.212, 3.479, 4.842], [4.939, 0.201, 3.495], [0.127, 10.691, 10.167], [10.684, 6.94, 3.162], [9.592, 0.563, 5.509], [0.659, 6.832, 8.324], [1.435, 0.916, 5.098], [7.971, 2.757, 2.787], [2.864, 8.571, 10.172], [4.841, 9.11, 8.207], [3.967, 7.279, 4.665], [3.132, 3.777, 0.557], [6.26, 5.987, 3.34], [0.602, 1.255, 7.747], [7.919, 7.949, 8.038], [6.153, 7.868, 10.092], [6.773, 5.055, 10.619], [7.634, 10.619, 2.126], [6.34, 0.622, 9.229], [9.044, 6.531, 10.184], [3.165, 4.152, 7.684], [0.095, 2.025, 2.164], [2.033, 9.629, 7.708], [10.2, 10.047, 2.869]], "Sn": [[3.213, 0.779, 4.325], [9.262, 3.142, 1.329], [3.726, 3.896, 4.16], [10.37, 5.248, 9.27], [7.952, 1.271, 6.635], [4.808, 1.125, 10.239], [1.895, 2.344, 1.274], [9.553, 10.328, 0.953], [7.654, 7.139, 4.19], [9.903, 1.678, 9.202], [1.796, 5.597, 6.894], [4.311, 7.43, 9.206], [4.905, 3.3, 7.123], [2.396, 5.693, 1.222], [5.054, 4.193, 0.096], [6.402, 1.491, 2.783], [0.52, 10.401, 6.445], [6.7, 8.876, 1.357], [7.306, 6.352, 9.156], [0.198, 5.071, 3.946], [0.969, 8.694, 3.29], [9.609, 7.438, 6.872], [3.382, 9.376, 1.258], [9.789, 6.761, 1.298], [5.895, 9.784, 5.136], [7.242, 9.673, 8.783]], "Zn": [[8.688, 10.163, 4.09], [7.143, 4.182, 3.989], [10.65, 1.756, 4.165], [9.245, 4.2, 6.412]]}}, "structure_relaxed_by_dft": {"cubic_cell_side_angstrom": 10.704, "positions_angstrom": {"Ge": [[3.641, 10.17, 7.571], [4.73, 6.82, 3.171], [4.838, 6.646, 6.22]], "In": [[0.818, 8.795, 9.404], [2.035, 2.569, 8.327]], "O": [[4.013, 10.212, 5.819], [3.916, 5.325, 2.609], [9.403, 3.713, 10.099], [5.559, 6.103, 8.04], [5.565, 2.322, 0.994], [2.418, 10.099, 2.878], [3.69, 1.068, 8.325], [9.436, 4.943, 2.202], [1.398, 4.431, 2.449], [5.162, 10.126, 0.709], [5.004, 3.036, 9.171], [8.715, 0.269, 8.258], [4.898, 4.927, 5.69], [10.272, 9.048, 7.651], [5.526, 3.161, 3.632], [8.14, 7.595, 2.119], [8.97, 2.698, 7.612], [6.633, 2.817, 6.397], [6.725, 10.322, 6.825], [0.701, 5.859, 0.223], [8.098, 9.311, 10.612], [8.35, 5.406, 4.899], [0.605, 4.194, 7.802], [6.465, 8.706, 3.544], [4.842, 7.894, 1.777], [0.086, 6.136, 5.833], [3.756, 2.409, 5.625], [8.85, 5.628, 7.776], [1.006, 2.573, 10.144], [7.167, 0.684, 4.619], [3.005, 0.747, 0.504], [3.875, 5.946, 10.496], [8.81, 8.372, 5.155], [2.334, 7.627, 2.086], [3.347, 6.963, 7.252], [8.855, 1.441, 0.286], [10.689, 8.494, 0.775], [6.205, 7.705, 5.858], [2.885, 2.325, 3.069], [2.124, 4.91, 4.979], [0.952, 8.827, 5.227], [10.216, 3.474, 4.84], [4.928, 0.194, 3.483], [0.129, 10.675, 10.149], [10.639, 6.952, 3.173], [9.58, 0.572, 5.507], [0.746, 6.788, 8.362], [1.436, 0.893, 5.098], [7.959, 2.756, 2.798], [2.866, 8.554, 10.165], [4.852, 9.102, 8.227], [3.961, 7.29, 4.662], [3.131, 3.762, 0.58], [6.252, 5.961, 3.339], [0.605, 1.251, 7.734], [7.881, 7.938, 8.013], [6.145, 7.827, 10.096], [6.78, 5.027, 10.608], [7.615, 10.595, 2.121], [6.369, 0.648, 9.24], [9.042, 6.529, 10.163], [3.158, 4.19, 7.696], [0.087, 2.025, 2.157], [2.028, 9.601, 7.698], [10.202, 10.048, 2.855]], "Sn": [[3.218, 0.781, 4.333], [9.238, 3.143, 1.331], [3.704, 3.898, 4.151], [10.381, 5.24, 9.258], [7.933, 1.275, 6.621], [4.803, 1.123, 10.218], [1.888, 2.328, 1.265], [9.533, 10.315, 0.941], [7.66, 7.125, 4.129], [9.89, 1.668, 9.189], [1.798, 5.618, 6.895], [4.311, 7.409, 9.2], [4.908, 3.349, 7.109], [2.397, 5.686, 1.235], [5.052, 4.18, 0.109], [6.388, 1.492, 2.781], [0.509, 10.377, 6.449], [6.677, 8.867, 1.334], [7.304, 6.335, 9.148], [0.183, 5.083, 3.95], [0.969, 8.689, 3.293], [9.537, 7.427, 6.824], [3.37, 9.366, 1.258], [9.782, 6.752, 1.292], [5.893, 9.755, 5.119], [7.23, 9.672, 8.754]], "Zn": [[8.692, 10.176, 4.074], [7.128, 4.157, 4.059], [10.653, 1.75, 4.159], [9.327, 4.176, 6.443]]}}, "run_times": ["melt and quench on the learned potential PET-MAD-S 1.6 (with VASP's single points, to correct its pressure), 6 runs (98 to 101 atoms): 1,954 to 3,960 s each on 16 vCPUs (AMD EPYC, Intel Xeon).", "r²SCAN+rVV10 relaxation in VASP, 6 runs (98 to 101 atoms): 577 to 4,503 s each on 16 vCPUs (AMD EPYC, Intel Xeon).", "r²SCAN response to a field in VASP, 4 runs (98 to 100 atoms): 1,867 to 3,188 s each on 16 vCPUs (AMD EPYC, Intel Xeon).", "r²SCAN+rVV10 force constants in VASP, 4 runs (98 to 100 atoms): 1,188 to 1,855 s each on 16 vCPUs (AMD EPYC, Intel Xeon).", "r²SCAN+rVV10 elastic constants in VASP, 6 runs (98 to 101 atoms): 2,036 to 3,011 s each on 16 vCPUs (AMD EPYC, Intel Xeon).", "HSE06 levels in VASP, 4 runs (98 to 100 atoms): 239 to 502 s each on 16 vCPUs (AMD EPYC, Intel Xeon).", "r²SCAN optical spectrum in VASP, 4 runs (98 to 100 atoms): 1,945 to 2,308 s each on 16 vCPUs (AMD EPYC)."]}